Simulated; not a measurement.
{"material": "amorphous Ga₀.₈Si₀.₂O₁.₁₆N₀.₂₉ on GaN", "family": "amorphous insulators on GaN and silicon carbide", "design": {"channel": "GaN", "host": "Ga", "guest": "Si", "share": 0.2, "nitrogen": 0.2}, "what": "one cell of amorphous Ga₀.₈Si₀.₂O₁.₁₆N₀.₂₉", "formula": "Ga41N15O59Si10", "method": "Quenched from the melt with the learned potential PET-MAD, which also gave the vibrations, and relaxed with its cell in r²SCAN (our DFT code). The gap with vibrations is from one snapshot, so its difference from the gap at rest is noisy. A gap is at Γ. It passes over one filled level for every 20 anions, and up to as many empty ones that are spread over fewer than ten atoms. The optical permittivity is from r²SCAN in VASP.", "check_against_measurements": {"summary": "Barriers for holes were compared with 18 photoemission values from three groups, mostly of simple oxides on GaN. A change of insulator within one group's values was 0.63 eV off, against 1.03 eV for predicting no change, but among the metal oxides alone it was hardly better than predicting no change. Barriers for electrons failed the same check (1.6 eV off, no better than no change), and oxynitrides, the interface's own dipole and the other properties are unchecked.", "properties": {"barrier for holes": {"bar": "missed, with an error in a change of 0.63 eV, where 0.5 was allowed and predicting no change gives 1.03", "least_change_taken_as_resolved": "0.65 eV"}}, "failed": {"barrier for electrons": "an error in a change of 1.63 eV, against a bar of 0.50 and 1.60 for predicting no change"}}, "known_limit": "Against 12 measured cases on GaN and SiC, ten of this method's conduction edges were within about 0.8 eV, as often high as low. MgO's was about 3 eV too low, and that of an oxide of Al and Ti 1.5 eV too high. So a change in the barrier for electrons between insulators was no better than predicting none.", "caveats": ["By our own rule, a cell is partly crystallised if its cations' strongest Bragg peak is over half a perfect crystal's. Glassy ones have 0.15 to 0.4 of it, and some lie between.", "The hybrid's gaps of these glasses can miss those of real films by about 2 eV either way. Silica's is 9.9 eV against a measured 8.9 (Afanas'ev and Stesmans, 2000), and MgO's barriers on GaN are 2.3 eV for holes and 0.1 for electrons, against a measured 1.2 and 2.8 (Supardan and colleagues, 2019)."], "quench_ps": 14.1, "partly_crystallised": false, "density_g_cm3": 4.053, "optical_permittivity_zz": 3.151, "gap_ev": {"r2scan": 2.443, "hse06": 3.462, "dielectric_dependent_pbe0": 4.819, "dielectric_dependent_pbe0_with_vibrations": 4.777}, "cations": {"Ga": {"anions_around": 4.122, "median_bond_angstrom": 1.893}, "Si": {"anions_around": 4.0, "median_bond_angstrom": 1.627}}, "largest_force_left_ev_angstrom": 0.055, "structure_from_learned_potential": {"lattice_angstrom": [[12.109, 0.0, 0.0], [0.0, 12.109, 0.0], [0.0, 0.0, 12.109]], "sites_fractional": [["Ga", 0.8787, 0.3057, 0.8313], ["N", 0.6438, 0.3294, 0.0431], ["O", 0.5877, 0.798, 0.4207], ["O", 0.9816, 0.7041, 0.4626], ["Ga", 0.2617, 0.5185, 0.862], ["Ga", 0.7489, 0.958, 0.1132], ["O", 0.233, 0.7956, 0.2244], ["Si", 0.6676, 0.4302, 0.9461], ["Ga", 0.5014, 0.6317, 0.5768], ["Ga", 0.6953, 0.6925, 0.986], ["Ga", 0.6024, 0.2098, 0.4875], ["O", 0.9767, 0.3901, 0.7631], ["O", 0.7969, 0.4288, 0.9009], ["O", 0.4709, 0.2333, 0.4219], ["O", 0.631, 0.7048, 0.6238], ["Ga", 0.7202, 0.1077, 0.7903], ["Ga", 0.5375, 0.6884, 0.3238], ["O", 0.6293, 0.0485, 0.4608], ["Ga", 0.2181, 0.794, 0.7814], ["Ga", 0.6434, 0.7988, 0.7521], ["N", 0.9437, 0.414, 0.4155], ["Ga", 0.8419, 0.3144, 0.47], ["O", 0.3013, 0.1036, 0.3493], ["O", 0.1865, 0.7207, 0.6373], ["O", 0.7918, 0.8062, 0.7562], ["O", 0.7927, 0.8506, 0.4484], ["O", 0.3535, 0.2707, 0.243], ["Si", 0.7487, 0.5862, 0.2871], ["O", 0.7691, 0.8143, 0.0679], ["O", 0.6094, 0.053, 0.062], ["Si", 0.0437, 0.5041, 0.7455], ["O", 0.4215, 0.3405, 0.7661], ["O", 0.4496, 0.4398, 0.146], ["Ga", 0.9987, 0.5528, 0.1669], ["O", 0.5646, 0.1655, 0.6287], ["O", 0.3691, 0.8186, 0.8058], ["O", 0.1106, 0.8445, 0.8975], ["O", 0.6656, 0.6769, 0.2379], ["O", 0.4105, 0.0017, 0.5697], ["Ga", 0.9323, 0.3074, 0.0771], ["Ga", 0.9102, 0.5299, 0.9383], ["O", 0.2201, 0.9317, 0.7052], ["N", 0.4134, 0.674, 0.2411], ["Si", 0.0055, 0.3466, 0.3106], ["Ga", 0.6465, 0.4701, 0.4451], ["Ga", 0.0326, 0.701, 0.6105], ["Si", 0.4852, 0.458, 0.7643], ["Ga", 0.5882, 0.1941, 0.0007], ["Ga", 0.0918, 0.9611, 0.6181], ["Ga", 0.8814, 0.7328, 0.1363], ["O", 0.955, 0.8333, 0.2501], ["O", 0.5487, 0.9181, 0.7106], ["O", 0.0334, 0.0475, 0.927], ["O", 0.4184, 0.2038, 0.013], ["O", 0.681, 0.4666, 0.2724], ["O", 0.5984, 0.4409, 0.8338], ["Ga", 0.4937, 0.2089, 0.7562], ["O", 0.2199, 0.6679, 0.8788], ["N", 0.6926, 0.3317, 0.4822], ["Ga", 0.3474, 0.1039, 0.9271], ["Ga", 0.037, 0.1153, 0.4508], ["O", 0.8286, 0.0237, 0.8656], ["N", 0.0362, 0.6942, 0.0927], ["O", 0.1621, 0.084, 0.5377], ["O", 0.0046, 0.5562, 0.6251], ["Ga", 0.375, 0.7972, 0.1512], ["Ga", 0.3546, 0.3274, 0.0809], ["O", 0.1033, 0.9434, 0.0995], ["Ga", 0.1548, 0.4304, 0.0933], ["Ga", 0.5754, 0.0136, 0.5988], ["N", 0.8984, 0.2221, 0.9594], ["N", 0.0026, 0.6011, 0.8425], ["O", 0.8678, 0.0379, 0.0805], ["O", 0.9728, 0.038, 0.6871], ["Si", 0.267, 0.7439, 0.5271], ["O", 0.2425, 0.8659, 0.4761], ["Ga", 0.7097, 0.727, 0.4959], ["O", 0.0821, 0.4383, 0.2489], ["Ga", 0.3635, 0.565, 0.1066], ["Ga", 0.8766, 0.9218, 0.7317], ["N", 0.5944, 0.734, 0.8822], ["Si", 0.9077, 0.082, 0.961], ["Si", 0.124, 0.9603, 0.9708], ["O", 0.1923, 0.2761, 0.115], ["O", 0.499, 0.1106, 0.2421], ["Ga", 0.6715, 0.9248, 0.3794], ["O", 0.3914, 0.7298, 0.5715], ["Ga", 0.9205, 0.5672, 0.4227], ["Ga", 0.2663, 0.6571, 0.2955], ["O", 0.7496, 0.023, 0.6608], ["Ga", 0.8654, 0.1241, 0.6202], ["N", 0.6029, 0.1701, 0.8541], ["Ga", 0.6004, 0.4358, 0.1464], ["O", 0.0177, 0.9592, 0.458], ["O", 0.2277, 0.5598, 0.1829], ["O", 0.2485, 0.005, 0.957], ["O", 0.0007, 0.838, 0.6629], ["Ga", 0.092, 0.8176, 0.1752], ["O", 0.9229, 0.2853, 0.2239], ["O", 0.5121, 0.4978, 0.6409], ["Ga", 0.2099, 0.22, 0.2557], ["O", 0.1746, 0.4753, 0.7506], ["O", 0.6377, 0.5383, 0.0267], ["O", 0.4411, 0.929, 0.1382], ["N", 0.8818, 0.6062, 0.2514], ["Ga", 0.9407, 0.8429, 0.4013], ["O", 0.3881, 0.092, 0.7856], ["O", 0.8296, 0.6298, 0.0188], ["N", 0.9015, 0.1757, 0.484], ["Ga", 0.4445, 0.7096, 0.8862], ["O", 0.3866, 0.6995, 0.0277], ["O", 0.2299, 0.6508, 0.438], ["Ga", 0.3833, 0.9473, 0.7146], ["O", 0.0922, 0.2376, 0.3485], ["Si", 0.4152, 0.1769, 0.319], ["O", 0.8104, 0.2218, 0.7268], ["N", 0.9978, 0.4472, 0.0481], ["Ga", 0.2872, 0.0112, 0.4819], ["O", 0.4101, 0.5574, 0.8244], ["Si", 0.5448, 0.0053, 0.173], ["Ga", 0.0795, 0.6926, 0.9402], ["N", 0.6563, 0.9496, 0.234], ["O", 0.5337, 0.5736, 0.4347], ["N", 0.2835, 0.4526, 0.0038], ["N", 0.7593, 0.5894, 0.4346]]}, "structure_after_r2scan": {"lattice_angstrom": [[12.257, 0.02, -0.214], [0.02, 11.714, -0.113], [-0.214, -0.113, 12.256]], "sites_fractional": [["Ga", 0.8735, 0.3043, 0.8273], ["N", 0.651, 0.33, 0.0376], ["O", 0.5913, 0.8033, 0.4225], ["O", 0.9868, 0.7016, 0.4608], ["Ga", 0.2628, 0.5125, 0.8653], ["Ga", 0.747, 0.969, 0.1182], ["O", 0.2358, 0.7989, 0.2257], ["Si", 0.6704, 0.4329, 0.943], ["Ga", 0.5015, 0.6281, 0.5731], ["Ga", 0.6964, 0.6982, 0.9855], ["Ga", 0.5987, 0.2133, 0.4937], ["O", 0.9751, 0.3816, 0.7617], ["O", 0.7952, 0.4327, 0.8955], ["O", 0.4666, 0.242, 0.4285], ["O", 0.6324, 0.6995, 0.6196], ["Ga", 0.7187, 0.1001, 0.7833], ["Ga", 0.5372, 0.6895, 0.3257], ["O", 0.6215, 0.0495, 0.4635], ["Ga", 0.2174, 0.7927, 0.785], ["Ga", 0.6454, 0.7942, 0.7499], ["N", 0.9398, 0.411, 0.4093], ["Ga", 0.8413, 0.312, 0.4657], ["O", 0.3005, 0.1052, 0.3494], ["O", 0.1917, 0.7151, 0.6341], ["O", 0.7926, 0.7964, 0.749], ["O", 0.7982, 0.8516, 0.4485], ["O", 0.3478, 0.2772, 0.2463], ["Si", 0.7475, 0.5923, 0.2827], ["O", 0.763, 0.8186, 0.0757], ["O", 0.6093, 0.0564, 0.0689], ["Si", 0.0442, 0.4973, 0.7484], ["O", 0.4182, 0.3369, 0.7704], ["O", 0.4554, 0.4383, 0.1424], ["Ga", 0.9967, 0.5543, 0.1674], ["O", 0.5622, 0.1649, 0.6304], ["O", 0.3679, 0.8179, 0.8086], ["O", 0.1131, 0.8469, 0.902], ["O", 0.6593, 0.6827, 0.2384], ["O", 0.4037, 0.0011, 0.5711], ["Ga", 0.9301, 0.305, 0.0736], ["Ga", 0.9118, 0.5312, 0.9367], ["O", 0.2187, 0.9308, 0.7066], ["N", 0.4123, 0.6732, 0.2433], ["Si", 0.0044, 0.3451, 0.3072], ["Ga", 0.6518, 0.47, 0.4338], ["Ga", 0.0396, 0.6949, 0.6078], ["Si", 0.4808, 0.4579, 0.7669], ["Ga", 0.5902, 0.1927, 0.9947], ["Ga", 0.0906, 0.9639, 0.6222], ["Ga", 0.8835, 0.7395, 0.1343], ["O", 0.9601, 0.8411, 0.2525], ["O", 0.5467, 0.9134, 0.7052], ["O", 0.0299, 0.0504, 0.9312], ["O", 0.423, 0.2035, 0.0129], ["O", 0.683, 0.4663, 0.2675], ["O", 0.5966, 0.4414, 0.8329], ["Ga", 0.4933, 0.2039, 0.7566], ["O", 0.2193, 0.6663, 0.8813], ["N", 0.6949, 0.3312, 0.4809], ["Ga", 0.3481, 0.1055, 0.9231], ["Ga", 0.0394, 0.1207, 0.4564], ["O", 0.8291, 0.0147, 0.8611], ["N", 0.0363, 0.6982, 0.0949], ["O", 0.1642, 0.0909, 0.5423], ["O", 0.0076, 0.5489, 0.6284], ["Ga", 0.3752, 0.8001, 0.1553], ["Ga", 0.3539, 0.3235, 0.0864], ["O", 0.1099, 0.9528, 0.1034], ["Ga", 0.1546, 0.4297, 0.0919], ["Ga", 0.5607, 0.0081, 0.5917], ["N", 0.8878, 0.2216, 0.9547], ["N", 0.0055, 0.5977, 0.8452], ["O", 0.8687, 0.0363, 0.0771], ["O", 0.9735, 0.0398, 0.6896], ["Si", 0.2671, 0.7399, 0.5257], ["O", 0.2394, 0.864, 0.4741], ["Ga", 0.7122, 0.7293, 0.4989], ["O", 0.0783, 0.4423, 0.2521], ["Ga", 0.3637, 0.5643, 0.1066], ["Ga", 0.8784, 0.9156, 0.7285], ["N", 0.5953, 0.7377, 0.8798], ["Si", 0.9039, 0.0785, 0.9586], ["Si", 0.1248, 0.9667, 0.9755], ["O", 0.1878, 0.2705, 0.1163], ["O", 0.4987, 0.121, 0.2478], ["Ga", 0.6776, 0.9292, 0.382], ["O", 0.3927, 0.7309, 0.5689], ["Ga", 0.9189, 0.5674, 0.4144], ["Ga", 0.269, 0.6559, 0.2954], ["O", 0.7536, 0.0133, 0.6558], ["Ga", 0.863, 0.121, 0.6189], ["N", 0.6029, 0.1572, 0.8519], ["Ga", 0.6033, 0.4374, 0.1391], ["O", 0.0215, 0.9591, 0.4655], ["O", 0.2306, 0.555, 0.181], ["O", 0.2457, 0.0148, 0.9597], ["O", 0.004, 0.8331, 0.6663], ["Ga", 0.0944, 0.8248, 0.1788], ["O", 0.9248, 0.2805, 0.2171], ["O", 0.4994, 0.4968, 0.6451], ["Ga", 0.2071, 0.217, 0.2555], ["O", 0.1733, 0.4644, 0.7559], ["O", 0.6416, 0.5444, 0.0254], ["O", 0.4471, 0.9317, 0.1455], ["N", 0.8779, 0.6106, 0.2459], ["Ga", 0.9433, 0.8434, 0.4016], ["O", 0.3865, 0.0888, 0.7851], ["O", 0.8334, 0.6375, 0.0113], ["N", 0.9021, 0.1721, 0.4866], ["Ga", 0.4479, 0.7114, 0.8905], ["O", 0.3918, 0.7017, 0.0301], ["O", 0.2326, 0.643, 0.4344], ["Ga", 0.3821, 0.9415, 0.7129], ["O", 0.0908, 0.2347, 0.3465], ["Si", 0.4123, 0.1839, 0.3234], ["O", 0.8012, 0.2203, 0.7218], ["N", 0.9981, 0.4465, 0.048], ["Ga", 0.2815, 0.0141, 0.4819], ["O", 0.4084, 0.5565, 0.8323], ["Si", 0.5484, 0.0133, 0.1803], ["Ga", 0.0821, 0.6932, 0.9439], ["N", 0.6644, 0.9647, 0.2409], ["O", 0.5353, 0.5706, 0.4326], ["N", 0.2817, 0.4464, 0.0051], ["N", 0.7614, 0.5927, 0.4279]]}, "run_times": ["r²SCAN and HSE06 on the channel's crystal in our DFT code (4 atoms): 11 s on 16 vCPUs (Intel Xeon).", "melt, quench and vibrations of the glass with PET-MAD, 6 runs (125 atoms): 1,916 to 2,799 s each on 4 vCPUs (AMD EPYC).", "r²SCAN relaxation of the glass in our DFT code, 6 runs (125 atoms): 270 to 774 s each on 16 vCPUs (AMD EPYC, Intel Xeon).", "levels of the glass in our DFT code, once with HSE06 and twice with dielectric-dependent PBE0, 6 runs (125 atoms): 382 to 780 s each on 16 vCPUs (AMD EPYC).", "melt and quench of the insulator on the channel with PET-MAD, 10 runs (311 atoms): 1,179 to 1,653 s each on 16 vCPUs (AMD EPYC).", "r²SCAN relaxation of the stack in our DFT code, 10 runs (401 atoms): 376 to 906 s each on 16 vCPUs (AMD EPYC, Intel Xeon)."]}